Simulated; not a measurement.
{"formula": "ScZn2Al", "space_group": "P4/mmm", "property": "plasma frequency and Fermi velocity", "method": {"name": "r²SCAN", "program": "The DFT code and BoltzTraP2 26.3.1", "known_error": "In our tests on 28 metals, its plasma frequencies missed the measured ones by 13% in the median and were mostly too high, most of all in the magnets Fe and FeSn, at 1.7 and 2.6 times the measured."}, "notes": ["BoltzTraP2 interpolated the bands from 294 irreducible k-points. The sums over the Fermi surface are at 300 K, without spin–orbit coupling. The plasma frequency is Drude's, unscreened. All electrons are taken to have one mean free path λ, which isn't calculated. Correlations that make electrons heavier are left out."], "structure": {"cell": {"a": 4.07, "c": 3.997}, "sites": [["Sc", "1a", 0, 0, 0], ["Zn", "2e", 0, 0.5, 0.5], ["Al", "1c", 0.5, 0.5, 0]], "relaxed_in": "r²SCAN", "starting_structure": "a calculated one from the Alexandria database"}, "values": {"plasma_frequency_eV": 6.22, "rms_fermi_velocity_1e5_m_per_s": 6.44, "resistivity_times_mean_free_path_1e-16_ohm_m2": 8.94, "lowest_plasma_frequency_eV": 5.98, "highest_plasma_frequency_eV": 6.69, "resistivity_times_mean_free_path_along_best_axis_1e-16_ohm_m2": 7.58, "resistivity_times_mean_free_path_along_worst_axis_1e-16_ohm_m2": 9.82}, "ground_state": {"method": "r²SCAN", "program": "dft", "energy_above_hull_meV_per_atom": 52, "magnetic_order": "none"}, "notes_on_the_results": {"notes": ["The plasma frequency is 5.98 eV in the ab plane and 6.69 along c, with a root mean square of 6.22. On their own k-mesh, these sums have 0.59 states per eV and atom at the Fermi level.", "The resistivity times λ is 9.82 × 10⁻¹⁶ Ω m² in the ab plane and 7.58 along c, with a harmonic mean of 8.94."]}, "run_times": {"this_property": ["r²SCAN single point with band energies, 3 runs (4 atoms, 640 k-points): from 9 s (bands at 115 k-points) to 13 s (bands at 320 k-points) on 4 vCPUs (Intel Xeon), summing to 33 s.", "BoltzTraP2, band interpolation and Boltzmann transport, 2 runs (4 atoms, 4 bands): 9 s (115 irreducible k-points) and 9 s (294 irreducible k-points) on 4 vCPUs (AMD EPYC).", "Together these used 3.4 vCPU-minutes."]}}